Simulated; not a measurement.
{"formula": "PtP2", "space_group": "Pa-3", "property": "point defect", "of": {"defect": "C on P's site"}, "method": {"name": "HSE06 supercell at one k-point, with the atoms held where r²SCAN left them after a search in PBEsol, and corrected for its size", "program": "VASP 6.6.1, with our DFT code for the band gap and the permittivities, our DFT code for the step to the valence-band top, and pydefect 0.10.1 for the correction", "known_error": "Only two deep acceptors' levels were checked, which were 0.06 and 0.13 eV deeper than measured. Any check of this hybrid's levels against measurement, here or in the notes, used r²SCAN's step from the supercell's highest filled level to the valence-band top. None was repeated with the hybrid's own step, which is used here. That step is calculated in our DFT code, and is taken to be the same in VASP."}, "notes": ["Charges from +1 to −1 were calculated, in a supercell of 48 atoms whose images lie 9.9 Å apart. There, at one mean-value k-point, away from Γ, VASP relaxed nine defect structures with PBEsol, and then, with r²SCAN, the best at each charge that the defect held. A relaxation stops, often at its first step in the second functional, once it is predicted to gain under 4 meV more in the first or 8 meV in the second, and that gain is counted. One that runs out of steps may have up to 50 meV left. The size correction (after Kumagai and Oba) uses a static permittivity of 19.9.", "Only the nearest neighbours are listed, so longer bonds may be left out.", "The remaining notes are on the crystal's structure and ground state.", "The gap in r²SCAN is typically 20 to 30% too narrow, by our tests."], "caution": "Some of these results are doubtful; see the notes after them.", "structure": {"cell": {"a": 5.725}, "sites": [["Pt", "4a", 0, 0, 0], ["P", "8c", 0.39, 0.39, 0.39]], "relaxed_in": "r²SCAN", "starting_structure": "a measured one from the Crystallography Open Database"}, "values": {"host_band_gap_eV": 1.68, "stable_charges": [0, -1], "transition_levels": [{"charges": "0/-1", "above_valence_band_eV": null, "below_conduction_band_eV": null}]}, "ground_state": {"method": "r²SCAN", "program": "our DFT code", "energy_above_hull_meV_per_atom": 0, "magnetic_order": "none"}, "notes_on_the_results": {"notes": ["VASP then ran HSE06 on three of the defect's structures and on the perfect cell, with the atoms held. Those are the states that were stable in r²SCAN or might become so, and the hybrid hasn't tested any other charge. The valence-band top is the perfect cell's highest level, moved by HSE06's own step from its k-point to the true top, and the gap of 1.7 eV is HSE06's by our DFT code. These values leave out spin–orbit coupling, which hardly changes the ground state's gap. The step from the perfect cell's highest filled level to the valence-band top is 0.64 eV, by two HSE06 runs in our DFT code on r²SCAN's structures: the perfect supercell at its one k-point, and the crystal's own cell on a k-mesh. Having only one k-point shifts that level, usually downwards through the exact exchange, and counting the step from it cancels that error.", "A carrier that is widely spread in r²SCAN isn't shown to be localised in the hybrid. In so small a cell its exchange with itself and the size correction then make its level too deep, so that isn't settled. In our tests such acceptors came out 0.15 to 0.35 eV deeper than measured.", "As the Fermi level rises through the gap, the defect's charge goes from 0 to −1. (0/−1) isn't settled, and came out 0.01 eV above the valence-band top and 1.67 eV below the conduction-band bottom. No positive state was found to be stable in the gap (though the crossing (+1/0) lies only 0.02 eV inside the valence band).", "Counting from the valence-band top, the study from r²SCAN's energies, in the same gap, has (+1/−1) at 0.07 eV.", "At a charge of −1, it has 1 P at 1.86 Å and 3 Pt at 2.33 Å, where P had 1 P at 2.18 Å and 3 Pt at 2.40 Å. At a charge of 0, with one unpaired electron and 32% of the atoms' spin on one C, it has 1 P at 1.84 Å and 2 Pt at 2.26 Å, where P had 1 P at 2.18 Å and 3 Pt at 2.40 Å (of which 1 Pt is now 2.61 Å away).", "The remaining notes are on the crystal's structure and ground state.", "Learned potentials relaxed some other structures of this formula and put them higher, and DFT didn't calculate them, so one may still be lower."]}, "run_times": {"this_property": ["Our DFT code, r²SCAN single point (12 atoms, 54 k-points): 6 s on 4 vCPUs (AMD EPYC).", "Our DFT code, HSE06 single point with band energies (12 atoms, 5×5×5 k-mesh, bands at 4 k-points): 63 s on 16 vCPUs (AMD EPYC).", "Our DFT code, r²SCAN single point with band energies (12 atoms, 5×5×5 k-mesh, bands at 4 k-points): 5 s on 4 vCPUs (AMD EPYC).", "Our DFT code, r²SCAN DFPT Γ-point phonons, permittivity and Born charges with their ground state (12 atoms, 5×5×5 k-mesh, 8×8×8 k-mesh for the density and further k-points of its own for the field's response): 48 s on 16 vCPUs (AMD EPYC).", "pydefect, finite-size charge corrections, 10 runs: 2 to 3 s each on 4 vCPUs, summing to 21 s.", "Our DFT code, HSE06 single point of the perfect supercell for the step to the valence-band top (48 atoms, 1 k-point): 9 s on 16 vCPUs (Intel Xeon).", "Our DFT code, HSE06 single point with band edges for the step to the valence-band top (12 atoms, 125 k-points): 25 s on 16 vCPUs (Intel Xeon).", "Its runs, timed or not, include those on the perfect crystal, and the semilocal search for the defect's structures."]}}